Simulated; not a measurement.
{"formula": "NpHIBr", "space_group": "R3m", "property": "Bader charges", "method": {"name": "r²SCAN+rVV10, with Bader's analysis of the density", "program": "our DFT code", "known_error": "In our tests on over 100 crystals, our DFT code's and VASP's mean charges of an element differed by 0.01 e in the median, and by about 0.3 e at most, in perchlorates, where our DFT code's match a calculation with all the electrons."}, "notes": ["A Bader charge is not an oxidation state: in a salt it's usually smaller, and in an alloy it also counts how the atoms share the space.", "Our own script averages the atoms' charges, and gives any maximum of the density on a bond between two like atoms of a non-metal or metalloid to those atoms.", "The values leave out spin–orbit coupling.", "The remaining notes are on the crystal's structure and ground state.", "A partly filled 5f shell has several states in r²SCAN, and a calculation can end in one that is up to 0.1 eV per atom above the lowest, with another gap and another ranking of the magnetic orders.", "The ground state's moments on neptunium are the spins alone, without the orbital moments that spin–orbit coupling brings. The real moments on neptunium, and their order, may be quite different, or they may vanish.", "r²SCAN puts the filled 5f levels of neptunium too high and the empty ones too low, so the real gap may be much wider than r²SCAN's, as it was by 1.5 to 2 eV in our tests of three dioxides.", "With spin–orbit coupling a gap in r²SCAN+rVV10 is usually too narrow, so it needn't be nearer the real one than the gap without.", "r²SCAN+rVV10 can choose the wrong magnetic order, or give one to a crystal that really has none."], "values": {"mean_charges_e": {"Np": 1.81, "H": -0.6, "I": -0.56, "Br": -0.65}, "mean_basin_volumes_Å3": {"Np": 20.4, "H": 7.7, "I": 41.1, "Br": 34.7}}, "structure": {"cell": {"a": 4.031, "c": 22.191}, "sites": [["Np", "3a", 0, 0, 0], ["H", "3a", 0, 0, 0.336], ["I", "3a", 0, 0, 0.7654], ["Br", "3a", 0, 0, 0.5805]], "relaxed_in": "r²SCAN+rVV10", "starting_structure": "a calculated one from the Alexandria database"}, "ground_state": {"method": "r²SCAN+rVV10", "program": "our DFT code", "energy_above_hull_meV_per_atom": 0, "magnetic_order": "antiferromagnetic"}, "run_times": {"this_property": ["Our DFT code, r²SCAN+rVV10 single point with Bader charges (16 atoms, 128 k-points, spin-polarised): 2.2 min on 16 vCPUs (Intel Xeon)."]}}